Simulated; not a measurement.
{"material": "amorphous Hf₂Si₂O₅N₂", "defect": "Si in place of O", "method": "These results are calculated by density functional theory, in the hybrid HSE06 unless a key names another functional. The film is modelled by 6 periodic cells, with no surface, which were chosen from 12 for a low energy, a wide gap and few dangling bonds. First the learned potential PET-MAD-S 1.6 quenched them from the melt at about 70 K/ps, with springs to keep hot anions from pairing. r²SCAN then aged each by keeping whichever of over 100 local disturbances lowered it, and r²SCAN+rVV10 relaxed it to zero stress. Plain r²SCAN then relaxed its atoms once more. Each site is a random O atom of a cell. The film only relaxes about the defect, and isn't melted or annealed with it, so an impurity that was there during growth may be bonded otherwise. Our plane-wave PAW DFT code relaxed each charge at fixed volume and spin, first in r²SCAN (500 eV) from distorted starts and from the neighbouring charges' structures, and then in HSE06 (450 eV) from the best of those, at Γ. Spin–orbit coupling and zero-point motion are left out. Charged cells have Kumagai and Oba's correction, and vertical levels that of Gake et al., both in our own code, with the film's dielectric constants from perturbation theory in r²SCAN, at Γ in one to three of its cells.", "known_error": "In our tests, mostly on vacancies, H and main-group guests in oxides and nitrides, a site's thermodynamic level in HSE06 moved by 0.05 eV in VASP at the same structures (root mean square), by 0.2 in a cell four times as large, and by 0.2 with 60% more starts, which moved a mean of six sites by 0.1. Most hardly moved, and a few by 1 eV or more. Those starts moved HSE06's vertical levels by 0.4 eV, and formation energies in both HSE06 and r²SCAN by 0.2, apart from two sites in Si₃N₄. Where we compared them, HSE06's gaps of such cells lay from about 1.5 eV under measured ones (SiO₂ and AlN) to about 1 over (Nb₂O₅), so whether a level near an edge is in a real film's gap isn't settled.", "check_against_measurements": "We found no measured level of an identified defect in an amorphous nitride. In HSE06, eleven vertical levels in amorphous oxides were 0.9 eV from measured absorption, photoemission and detrapping energies (root mean square), which misses our bar of 0.6, though an absorption also has the attraction that these leave out. The error in a change was 1.2 eV, against 2.1 for predicting none. HSE06's thermodynamic levels in two silicate glasses failed against redox potentials in melts: under 80% of pairs were in order, and changes were worse than predicting none. A melt compensates each charge and these cells don't, and the errors follow the defect's charge, by about 1 eV for each unit.", "definitions": "A level is the Fermi level at which two relaxed charges are equal in energy, whatever barrier lies between them. A vertical level keeps the atoms of its first charge, and has no attraction between electron and hole. Each method's edges are its own highest filled and lowest empty levels of the same cell with nothing added. They can be tail states, and they and the film's own traps can lie on the miscoordinated atoms that a fast quench leaves. U is the level at which a charge gains an electron less that at which it loses one. It is given only at sites where every carrier is on or beside the defect, so its mean needn't be the difference of the mean levels. A carrier counts as spread if under about half of it lies in a sphere of 15 atoms' volume. So small a cell can't hold a shallow, hydrogen-like state. A state with no unpaired electron is spin-restricted. Each method has its own state of each charge, which is the lowest that it found, except that one with a spread carrier has to be 0.7 eV lower to count, and one with a carrier trapped elsewhere 0.5 eV. Charges that weren't tried can be lower, as the film itself can trap further carriers. A bond is any contact within 0.45 Å of the covalent radii's sum that no third atom bridges at over 80°. Formation energies have the Fermi level at the method's own valence edge, and exchange atoms with Si and O₂ molecules. They leave out what the glass itself gained, where undoing the defect shows a gain. An atom's spin or share is that in its Voronoi cell.", "charges_tried": ["+2", "+1", "0", "−1", "−2"], "site": "4 of 6", "place_angstrom": [0.64, 0.15, 5.17], "bonds_of_the_O_that_was_there_in_r2scan": "Hf at 1.93, Hf at 1.95 Å", "the_host_cells_atoms_by_number_of_bonds_in_r2scan": {"Hf": {"5": 7, "6": 10, "7": 2, "9": 1}, "N": {"3": 12, "4": 8}, "O": {"2": 21, "3": 29}, "Si": {"4": 19, "5": 1}}, "structure_before_relaxing_made_from_the_r2scan_host": {"lattice_angstrom": [[10.876, -0.064, -0.208], [-0.064, 11.077, -0.252], [-0.207, -0.256, 11.695]], "positions_angstrom": {"Hf1": [4.78, 10.76, 4.33], "Hf2": [4.6, 4.97, 7.13], "Hf3": [8.33, 6.34, 6.22], "Hf4": [5.16, 3.08, 9.85], "Hf5": [0.09, 10.51, 6.63], "Hf6": [8.18, 7.62, 2.85], "Hf7": [7.34, 10.61, 2.22], "Hf8": [6.65, -0.38, 10.93], "Hf9": [1.3, 1.28, 0.93], "Hf10": [2.22, 3.99, 10.44], "Hf11": [4.92, 8.63, 1.07], "Hf12": [3.78, 6.69, 9.64], "Hf13": [10.32, 2.46, 8.62], "Hf14": [0.69, 7.73, 10.58], "Hf15": [10.52, 0.1, 3.29], "Hf16": [7.01, 2.77, 0.82], "Hf17": [1.5, 6.82, 6.31], "Hf18": [8.03, 11.08, 7.68], "Hf19": [4.77, 5.28, 1.6], "Hf20": [4.99, 7.99, 6.64], "N21": [1.23, 8.74, 6.93], "N22": [5.94, 4.15, 11.49], "N23": [5.22, 6.91, -0.14], "N24": [10.38, 5.94, 6.03], "N25": [1.42, 2.44, 9.31], "N26": [2.34, 0.2, 10.92], "N27": [2.92, 3.88, 3.04], "N28": [2.6, 6.42, 4.58], "N29": [2.5, 8.68, 9.62], "N30": [9.64, 3.83, 10.02], "N31": [3.97, 4.68, 9.17], "N32": [8.99, 10.16, 6.06], "N33": [3.35, 6.75, 7.4], "N34": [7.63, 6.15, 10.36], "N35": [4.21, 8.77, 4.86], "N36": [0.73, 7.76, 0.91], "N37": [2.93, 9.2, 0.6], "N38": [7.1, 5.98, 1.68], "N39": [9.95, 5.52, 0.33], "N40": [0.99, 3.45, 0.55], "O41": [4.41, 1.54, 3.95], "O42": [8.0, 5.79, 4.16], "O43": [3.06, 1.56, 1.74], "O44": [8.05, 7.36, 7.91], "O45": [10.43, 0.84, 11.08], "O46": [8.97, 2.98, 0.71], "O47": [1.92, 6.05, 10.22], "O48": [5.91, 6.26, 6.28], "O49": [10.16, 6.56, 9.58], "O50": [6.83, 10.48, 4.31], "O51": [2.95, 5.06, 0.72], "O52": [0.26, 1.72, 2.59], "O53": [1.83, -0.13, 8.32], "O54": [3.73, 4.13, 5.65], "O55": [3.91, 1.2, 8.81], "O56": [4.19, 7.27, 2.45], "O57": [6.6, 0.81, 1.16], "O58": [8.64, 1.17, 3.49], "O59": [5.48, 5.11, 3.51], "O60": [5.2, 10.19, 2.43], "O61": [4.99, 0.52, 6.43], "O62": [2.11, 8.69, 3.16], "O63": [3.95, 9.69, 7.68], "O64": [9.67, 3.47, 4.57], "O65": [7.55, 3.47, 2.97], "O66": [4.72, 9.78, 11.01], "O67": [9.97, 7.06, 2.67], "O68": [0.77, 10.41, 1.72], "O69": [10.16, 0.51, 8.09], "O70": [6.14, -0.03, 8.81], "O71": [5.58, 7.3, 8.75], "O72": [7.81, 8.03, 4.84], "O73": [7.32, 2.53, 5.41], "O74": [7.0, 8.71, 1.55], "O75": [5.14, 3.16, 1.84], "O76": [10.6, 3.35, 6.96], "O77": [6.58, 9.43, 6.66], "O78": [10.43, 9.32, 10.37], "O79": [1.26, 4.31, 5.27], "O80": [3.6, 2.69, 10.92], "O81": [8.03, 4.54, 6.93], "O82": [9.02, 9.62, 2.91], "O83": [6.49, 1.7, 10.66], "O84": [7.12, 8.82, 10.09], "O85": [5.87, 3.34, 7.69], "O86": [8.47, -0.17, 9.84], "O87": [0.91, 5.44, 2.44], "O88": [8.6, 10.68, 0.28], "O89": [8.11, 2.01, 7.83], "Si90": [10.18, 3.81, 0.02], "Si91": [-0.07, 6.49, 1.67], "Si92": [9.51, 10.56, 10.77], "Si93": [2.67, 4.69, 4.55], "Si94": [1.86, 4.35, 1.74], "Si95": [8.36, 2.63, 4.15], "Si96": [4.78, 0.11, 7.95], "Si97": [7.03, 5.05, 3.13], "Si98": [7.62, 9.53, 5.4], "Si99": [3.04, 9.82, 10.88], "Si100": [2.33, 9.36, 8.07], "Si101": [9.25, 5.5, 10.38], "Si102": [1.62, 9.0, 1.64], "Si103": [3.32, 7.76, 3.81], "Si104": [7.16, 7.45, 9.27], "Si105": [10.62, 4.28, 5.64], "Si106": [7.31, 3.11, 6.94], "Si107": [6.72, 6.01, -0.08], "Si108": [2.34, 1.04, 9.47], "Si109": [3.94, 2.45, 2.72], "Si110": [0.64, 0.15, 5.17]}}, "gap_in_hse06_ev": 4.31, "gap_in_r2scan_ev": 3.32, "levels": [{"charges": "+2/+1", "above_valence_edge_in_hse06_ev": 2.93, "below_conduction_edge_in_hse06_ev": 1.38, "above_valence_edge_in_r2scan_ev": 2.17}, {"charges": "+1/0", "above_valence_edge_in_hse06_ev": 2.95, "below_conduction_edge_in_hse06_ev": 1.37, "above_valence_edge_in_r2scan_ev": 2.24, "notes_on_hse06": ["Here neither charge is the lowest anywhere in the gap."]}, {"charges": "0/−1", "above_valence_edge_in_hse06_ev": 2.92, "below_conduction_edge_in_hse06_ev": 1.39, "above_valence_edge_in_r2scan_ev": 2.16}, {"charges": "−1/−2", "above_valence_edge_in_hse06_ev": 3.51, "below_conduction_edge_in_hse06_ev": 0.8, "above_valence_edge_in_r2scan_ev": 2.91}, {"charges": "+1/−1", "above_valence_edge_in_hse06_ev": 2.93, "below_conduction_edge_in_hse06_ev": 1.38, "above_valence_edge_in_r2scan_ev": 2.2}, {"charges": "+2/−1", "above_valence_edge_in_hse06_ev": 2.93, "below_conduction_edge_in_hse06_ev": 1.38, "above_valence_edge_in_r2scan_ev": 2.19}], "vertical_levels": [{"from_charge": "+2", "to_charge": "+1", "above_valence_edge_in_hse06_ev": 3.69, "below_conduction_edge_in_hse06_ev": 0.62}, {"from_charge": "+1", "to_charge": "+2", "above_valence_edge_in_hse06_ev": 1.18, "below_conduction_edge_in_hse06_ev": 3.13}, {"from_charge": "+1", "to_charge": "0", "above_valence_edge_in_hse06_ev": 3.73, "below_conduction_edge_in_hse06_ev": 0.58}, {"from_charge": "0", "to_charge": "+1", "above_valence_edge_in_hse06_ev": 1.94, "below_conduction_edge_in_hse06_ev": 2.37}, {"from_charge": "−1", "to_charge": "0", "above_valence_edge_in_hse06_ev": 1.75, "below_conduction_edge_in_hse06_ev": 2.56}, {"from_charge": "−1", "to_charge": "−2", "above_valence_edge_in_hse06_ev": 4.35, "below_conduction_edge_in_hse06_ev": -0.04, "notes_on_hse06": ["Here it lies within the conduction band."]}, {"from_charge": "−2", "to_charge": "−1", "above_valence_edge_in_hse06_ev": 2.35, "below_conduction_edge_in_hse06_ev": 1.96}], "u_by_charge_in_hse06_ev": {"+1": 0.01, "0": -0.03, "−1": 0.59}, "states_in_hse06": [{"charge": "+2", "unpaired_electrons": 0, "carriers": "on or beside the defect", "lowest_of_the_charges_tried_at_fermi_levels": "below 2.93 eV", "formation_energy_in_r2scan_ev": 2.91, "correction_included_in_hse06_ev": 0.5, "bonds_of_the_added_Si": "O at 1.62, Hf at 2.78, Hf at 2.96 Å", "new_bonds_between_anions": ["O52–Si110 at 1.62 Å"], "other_minima": [{"uncorrected_energy_over_this_in_hse06_ev": 0.64, "unpaired_electrons": 2}], "unpaired_electrons_tried_in_either_method": [0, 2], "starts": {"HSE06": 3, "r²SCAN": 18}, "largest_force_ev_per_angstrom": 0.033, "relaxed_positions_of_atoms_that_moved_over_0.15_angstrom": {"Hf1": [4.4, 10.81, 4.37], "Hf3": [8.36, 6.19, 6.2], "Hf5": [0.01, 10.35, 6.79], "Hf7": [7.03, 10.65, 2.46], "Hf9": [1.79, 1.63, 0.25], "Hf13": [10.16, 2.42, 8.57], "Hf15": [10.13, 0.06, 2.39], "Hf18": [8.07, 10.79, 7.96], "N24": [10.45, 5.8, 6.05], "N25": [1.27, 2.25, 9.61], "N26": [2.62, 0.13, 10.71], "N34": [7.63, 6.34, 10.39], "N36": [0.85, 7.6, 0.82], "O43": [2.88, 1.58, 1.81], "O45": [10.61, 0.54, 12.05], "O50": [6.65, 10.48, 4.45], "O52": [0.54, 0.97, 3.87], "O55": [3.89, 1.31, 8.67], "O58": [8.5, 1.23, 3.3], "O60": [5.0, 10.2, 2.51], "O66": [4.86, 9.69, 11.04], "O67": [9.92, 7.23, 2.55], "O68": [0.59, 10.01, 1.89], "O69": [10.21, 0.37, 8.25], "O71": [5.65, 7.45, 8.82], "O74": [6.88, 8.78, 1.63], "O76": [10.74, 3.19, 6.94], "O78": [10.51, 9.44, 10.28], "O79": [1.24, 4.1, 5.13], "O80": [3.45, 2.71, 11.0], "O81": [8.11, 4.38, 6.96], "O82": [8.84, 9.73, 2.95], "O83": [6.35, 1.68, 10.76], "O84": [7.52, 9.16, 9.55], "O86": [8.65, 0.33, 10.17], "O88": [8.68, 10.51, 0.39], "O89": [8.14, 1.84, 7.83], "Si92": [9.59, 10.58, 10.92], "Si99": [3.18, 9.72, 10.84], "Si102": [1.66, 8.85, 1.65], "Si104": [7.26, 7.57, 9.18], "Si108": [2.37, 1.0, 9.29], "Si110": [1.56, 0.23, 4.89]}}, {"charge": "+1", "unpaired_electrons": 1, "carriers": "on or beside the defect", "formation_energy_in_r2scan_ev": 5.09, "correction_included_in_hse06_ev": 0.15, "bonds_of_the_added_Si": "O at 1.65, Hf at 2.72, Hf at 2.99 Å", "new_bonds_between_anions": ["O52–Si110 at 1.65 Å"], "atoms_with_most_spin": [{"atom": "Si110", "spin": 0.44}, {"atom": "Hf5", "spin": 0.15, "from_the_added_atom_angstrom": 2.7, "bonds": "O at 2.01, N at 2.01, N at 2.12, O at 2.23, Si at 2.72 Å"}, {"atom": "Hf15", "spin": 0.14, "from_the_added_atom_angstrom": 2.7, "bonds": "O at 1.94, O at 1.99, O at 2.06, O at 2.15 Å"}], "unpaired_electrons_tried_in_either_method": [1, 3], "starts": {"HSE06": 1, "r²SCAN": 17}, "largest_force_ev_per_angstrom": 0.022, "relaxed_positions_of_atoms_that_moved_over_0.15_angstrom": {"Hf1": [4.54, 10.84, 4.33], "Hf7": [7.21, 10.61, 2.33], "Hf9": [1.69, 1.63, 0.24], "Hf10": [2.15, 4.11, 10.39], "Hf13": [10.15, 2.41, 8.59], "Hf15": [10.43, -0.06, 3.31], "Hf18": [8.08, 10.79, 7.94], "N25": [1.26, 2.26, 9.6], "N26": [2.64, 0.19, 10.72], "N34": [7.64, 6.37, 10.38], "N40": [0.94, 3.61, 0.52], "O43": [2.86, 1.63, 1.77], "O45": [10.55, 0.61, 11.89], "O52": [0.89, 1.39, 4.0], "O55": [3.87, 1.33, 8.61], "O66": [4.85, 9.7, 11.04], "O68": [0.63, 10.24, 1.94], "O69": [10.19, 0.38, 8.2], "O71": [5.63, 7.46, 8.81], "O74": [6.9, 8.69, 1.66], "O76": [10.72, 3.24, 6.97], "O80": [3.47, 2.75, 10.95], "O81": [8.09, 4.4, 6.96], "O82": [8.86, 9.6, 3.08], "O83": [6.32, 1.71, 10.74], "O84": [7.49, 9.18, 9.48], "O86": [8.61, 0.32, 10.15], "O88": [8.48, 10.43, 0.31], "O89": [8.12, 1.86, 7.85], "Si92": [9.51, 10.57, 11.0], "Si99": [3.18, 9.77, 10.83], "Si104": [7.25, 7.59, 9.16], "Si108": [2.38, 1.02, 9.29], "Si110": [1.73, 0.44, 5.06]}}, {"charge": "0", "unpaired_electrons": 0, "carriers": "on or beside the defect", "formation_energy_in_r2scan_ev": 7.32, "bonds_of_the_added_Si": "O at 1.76, Hf at 2.62, Hf at 2.98 Å", "new_bonds_between_anions": ["O52–Si110 at 1.76 Å"], "other_minima": [{"uncorrected_energy_over_this_in_hse06_ev": 0.52, "unpaired_electrons": 2}], "unpaired_electrons_tried_in_either_method": [0, 2], "starts": {"HSE06": 2, "r²SCAN": 19}, "largest_force_ev_per_angstrom": 0.029, "relaxed_positions_of_atoms_that_moved_over_0.15_angstrom": {"Hf1": [4.49, 10.88, 4.29], "Hf5": [0.26, 10.66, 6.57], "Hf7": [7.15, 10.58, 2.2], "Hf9": [1.37, 1.08, 1.11], "Hf15": [10.28, -0.14, 3.62], "N32": [9.17, 10.47, 5.64], "N37": [2.78, 9.27, 0.63], "N39": [9.96, 5.39, 0.41], "N40": [0.86, 3.19, 0.9], "O41": [4.72, 1.71, 3.92], "O45": [10.39, 0.67, 11.42], "O49": [10.21, 6.44, 9.67], "O51": [2.85, 4.93, 0.7], "O52": [0.85, 1.3, 3.48], "O60": [5.04, 10.21, 2.41], "O68": [0.55, 10.32, 1.84], "O71": [5.66, 7.1, 8.72], "O74": [6.83, 8.68, 1.59], "O77": [6.88, 9.55, 6.64], "O82": [8.84, 9.54, 2.86], "O88": [8.43, 10.55, 0.22], "Si90": [10.16, 3.67, 0.14], "Si98": [7.73, 9.67, 5.24], "Si110": [1.71, 0.64, 4.86]}}, {"charge": "−1", "unpaired_electrons": 1, "carriers": "on or beside the defect", "lowest_of_the_charges_tried_at_fermi_levels": "above 2.93 eV and below 3.51 eV", "formation_energy_in_r2scan_ev": 9.48, "correction_included_in_hse06_ev": 0.06, "bonds_of_the_added_Si": "Hf at 2.58, Hf at 2.64, Hf at 2.90 Å", "atoms_with_most_spin": [{"atom": "Si110", "spin": 0.63}, {"atom": "Hf5", "spin": 0.11, "from_the_added_atom_angstrom": 2.6, "bonds": "O at 2.00, N at 2.06, N at 2.11, O at 2.24, Si at 2.58 Å"}], "unpaired_electrons_tried_in_either_method": [1], "starts": {"HSE06": 1, "r²SCAN": 20}, "largest_force_ev_per_angstrom": 0.041, "relaxed_positions_of_atoms_that_moved_over_0.15_angstrom": {"Hf1": [4.44, 10.85, 4.35], "Hf7": [7.19, 10.65, 2.37], "N32": [8.99, 10.28, 5.95], "O41": [4.57, 1.66, 3.92], "O50": [6.68, 10.46, 4.36], "O52": [0.11, 1.68, 2.47], "O60": [5.06, 10.21, 2.49], "Si110": [1.67, 0.18, 5.04]}}, {"charge": "−2", "unpaired_electrons": 0, "lowest_of_the_charges_tried_at_fermi_levels": "above 3.51 eV", "formation_energy_in_r2scan_ev": 12.39, "correction_included_in_hse06_ev": 0.4, "bonds_of_the_added_Si": "Hf at 2.54, Hf at 2.65, Hf at 2.91 Å", "unpaired_electrons_tried_in_either_method": [0], "starts": {"HSE06": 1, "r²SCAN": 7}, "largest_force_ev_per_angstrom": 0.041, "relaxed_positions_of_atoms_that_moved_over_0.15_angstrom": {"Hf1": [4.43, 10.81, 4.38], "Hf5": [0.05, 10.25, 6.96], "Hf7": [7.24, 10.66, 2.43], "Hf14": [0.61, 7.72, 10.18], "Hf15": [10.57, -0.1, 3.36], "Hf17": [1.4, 7.14, 6.27], "N21": [0.97, 8.49, 7.8], "N24": [10.45, 6.01, 5.9], "N26": [2.42, 0.23, 11.06], "N29": [2.69, 8.67, 9.86], "N36": [0.82, 7.76, 0.58], "N37": [3.05, 9.36, 0.83], "O47": [1.89, 6.04, 10.07], "O49": [10.1, 6.41, 9.41], "O50": [6.71, 10.47, 4.43], "O52": [0.27, 1.58, 2.74], "O53": [1.8, -0.2, 8.57], "O54": [3.58, 4.09, 5.71], "O62": [2.0, 8.36, 3.01], "O66": [4.82, 9.81, 11.17], "O67": [9.99, 7.2, 2.38], "O68": [0.68, 10.29, 1.69], "O76": [10.74, 3.52, 6.96], "O78": [10.36, 9.29, 10.18], "O79": [1.14, 4.13, 4.96], "O87": [0.98, 5.57, 2.3], "Si91": [0.0, 6.57, 1.45], "Si99": [3.14, 9.87, 11.07], "Si100": [2.36, 9.33, 8.34], "Si110": [1.68, -0.66, 5.22]}}]}